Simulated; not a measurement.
{"step": "iPr-amd* + H2O2* → HiPr-amd* + OOH*", "abbreviations": {"HiPr-amd": "N,N'-diisopropylacetamidine, C8H18N2", "iPr-amd": "N,N'-diisopropylacetamidinate, C8H17N2"}, "face": "Cu(111)", "about": "Part of a network of reactions for the thermal atomic layer deposition of Cu on itself. The slab was cut from the crystal at rev-vdW-DF2's lattice (a = 3.608 Å), and is 6.2 Å thick, with its lowest 50% of atoms held. In rev-vdW-DF2's tests of this slab with Cl, CO and an adatom, a finer k-mesh than the energies' moved an energy of adsorption by up to 0.02 eV (1.4%), a wider cell (where the site was the same) by 0.03 eV (2.2%), and more held layers by 0.04 eV (3.0%), where the percentages are of those energies' mean size.", "method": "Plane-wave PAW DFT in our DFT code. rev-vdW-DF2 made the structures and vibrations, from starts that learned potentials proposed, and r²SCAN+rVV10, optB88-vdW and RPBE are single points on those structures. optB88-vdW is close kin to rev-vdW-DF2, so their agreement shows little, and RPBE has no dispersion, so it binds large fragments too weakly. A star marks what is adsorbed. Each fragment is alone in its cell on a clean face, where a film that grows is crowded and rough. Energies are electronic, with no zero-point energy unless they say so. The slab is Cu100, with its lowest 50 atoms held, in a cell of 1.41 nm² by 25 Å, with a dipole correction. Its k-mesh is 2×2 shifted for structures and 3×3 shifted for energies, which are extrapolated from a Gaussian smearing of 0.2 eV. Each energy had a search for lower electronic states. rev-vdW-DF2's also tested for a magnet, and the other methods have spin only where it found one. Wavenumbers are with the slab held still, so by the reduced mass the stretch of a bond to one of its atoms is too low, by up to about half where that atom is much the lighter. Reactants and products are each at their lowest found, and apart, from runs that aren't among those timed here. Atoms count as bonded within 1.22 times the sum of their covalent radii plus 0.1 Å, and hollows of different stacking aren't told apart.", "search": "The learned potential PET-MAD began 18 scans and 40 guesses with the bonds half made, and refined the lowest, which it also tried at 24 other places. Another learned potential climbed from 32 copies of the lowest tops. DFT tried 4 of the lowest paths, and a lower one may exist. Moves between sites and conformers are taken to be faster than the step. One calculator jumped between all these structures, which is the likely cause of any warning on its trajectory's energy.", "known_errors": ["Against 15 barriers of small molecules on Ru, Rh, Ir and NiAl, derived from measurements (three are those of functionals that match molecular beams, one of them RPBE), the mean absolute error was 0.41 eV (46% of the mean size) in rev-vdW-DF2, 0.50 (55%) in r²SCAN+rVV10, 0.35 (39%) in optB88-vdW and 0.16 (18%) in RPBE. On average rev-vdW-DF2 put the 7 from the gas 0.56 eV (77%) too low, the 5 splittings on the surface 0.29 eV (31%) too low and the 3 recombinations 0.28 eV (22%) too high. In rev-vdW-DF2, 29 differences between them of over 0.2 eV (0.87 on average) were 58% off, and 86% had the right sign. So rev-vdW-DF2 missed our pass mark (0.2 eV and 25%, with differences under 50% off and 85% right in sign). RPBE met it. Trends between faces are barely tested. No measured case had a halogen, a precursor or a large ligand, or was on Mo or a silicide.", "A random 162 steps were searched again on PET-MAD alone, about three times as hard and from another seed. In rev-vdW-DF2 its top was over 0.1 eV lower (about 14% of a typical barrier) in 24, and that much higher in 11. Only 10 of the lower ones were converged saddles that lead to the products, and those were at most 0.5 eV lower.", "As a test of the program alone, VASP made r²SCAN+rVV10 single points on the same structures for 1099 steps of smaller fragments without spin. Its barriers differed from our DFT code's by a mean 0.004 eV (0.6% of their mean size), and by at most 0.03."], "outcome": "The top is a saddle that was converged on DFT's forces, with a negative curvature along its mode. DFT relaxations from its two sides gave the structures before and after it. Those could stop at 0.05 eV/Å, so either may be a shelf and no true minimum.", "top_above_the_reactants_eV": {"rev-vdW-DF2": 0.1, "r²SCAN+rVV10": 0.05, "optB88-vdW": 0.08, "RPBE": 0.56, "range": "0.51 eV, 258% of their mean size (0.05 eV without RPBE)"}, "reaction_energy_eV": {"rev-vdW-DF2": -0.29, "r²SCAN+rVV10": -0.33, "optB88-vdW": -0.33, "RPBE": -0.31, "range": "0.04 eV, 13% of their mean size (0.04 eV without RPBE)", "signs": "agree"}, "rates": {"about": "By transition-state theory, at kT/h over the highest in free energy of the top and the two sides, with no tunnelling, diffusion or count of equivalent paths. Where two fragments meet, a constant is per site, and is to be multiplied by both coverages. The adsorbate's atoms vibrate harmonically on a rigid slab, with imaginary modes and those under 50 cm⁻¹ raised to that, which understates the entropy of what is loosely bound.", "°C": [200, 300, 400], "forward": {"rev-vdW-DF2_zero_point_change_to_the_top_eV": -0.09, "rev-vdW-DF2_prefactor_over_the_top_at_300_°C_per_s": "7.9e+10", "log10_rate_constant_per_s": {"rev-vdW-DF2": [10.9, 10.8, 10.8], "r²SCAN+rVV10": [11.4, 11.3, 11.2], "optB88-vdW": [11.1, 11.0, 11.0], "RPBE": [6.0, 6.8, 7.4], "range": [5.4, 4.5, 3.8], "range_without_RPBE": [0.5, 0.5, 0.4]}}, "backward": {"rev-vdW-DF2_zero_point_change_to_the_top_eV": -0.12, "rev-vdW-DF2_prefactor_over_the_top_at_300_°C_per_s": "7.9e+11", "log10_rate_constant_per_s": {"rev-vdW-DF2": [9.0, 9.5, 9.9], "r²SCAN+rVV10": [9.1, 9.6, 9.9], "optB88-vdW": [8.8, 9.3, 9.7], "RPBE": [3.9, 5.3, 6.2], "range": [5.2, 4.3, 3.7], "range_without_RPBE": [0.3, 0.3, 0.2]}}}, "in_rev-vdW-DF2": {"apart": {"iPr-amd*": "N to 1 Cu (×2)", "H2O2*": "O to 1 Cu", "HiPr-amd*": "N to 1 Cu", "OOH*": "O to 2 Cu; O to 1 Cu"}, "along_the_path": {"before": {"eV_against_the_top_on_the_structures_mesh": -0.18, "parting_O28–H29_Å": 1.01, "forming_N17–H29_Å": 1.81, "bonded": "N to 1 Cu (×2); O to 1 Cu"}, "top": {"eV_against_the_top_on_the_structures_mesh": 0.0, "parting_O28–H29_Å": 1.24, "forming_N17–H29_Å": 1.29, "bonded": "N to 1 Cu (×2); O to 1 Cu"}, "after": {"eV_against_the_top_on_the_structures_mesh": -0.15, "parting_O28–H29_Å": 1.75, "forming_N17–H29_Å": 1.06, "bonded": "N to 1 Cu (×2); O to 1 Cu (×2)"}}, "at_the_top": {"bonds_to_the_slab_Å": {"N6–Cu(s)": [2.08], "N17–Cu(s)": [2.08], "O28–Cu(s)": [2.06]}, "own_bonds_Å": {"C1–C5": 1.52, "C5–N6": 1.3, "N6–C7": 1.49, "C7–C9": 1.52, "C7–C13": 1.53, "C5–N17": 1.4, "N17–C18": 1.51, "C18–C20": 1.53, "C18–C24": 1.53, "N17–H29": 1.29, "O28–H29": 1.24, "O28–O30": 1.5}, "bader_charge_e": -0.53, "bader_charges_e": {"C1": 0.02, "C5": 0.99, "N6": -1.09, "C7": 0.34, "C9": 0.01, "C13": 0.01, "N17": -1.06, "C18": 0.29, "C20": 0.02, "C24": 0.01, "O28": -0.58, "O30": -0.62}, "work_function_eV": {"clean": 5.04, "with_it": 3.85}, "d_band_centre_of_the_bonded_atoms_when_clean_eV": -2.45, "largest_move_of_a_slab_atom_Å": 0.32, "wavenumbers_cm-1": "795i 40 53 60 68 84 93 99 129 143 159 176 185 196 215 226 240 253 259 272 283 295 320 364 375 378 423 456 485 498 565 644 670 745 776 801 866 880 890 906 927 930 970 1002 1018 1087 1110 1113 1119 1146 1160 1220 1232 1236 1279 1287 1331 1333 1340 1348 1352 1353 1372 1394 1411 1416 1418 1426 1428 1434 1444 1450 1455 1537 1636 2676 2826 2852 2932 2934 2959 2963 2969 2986 2993 2999 3006 3012 3013 3018 3019 3104 3449", "structure_Å": "C1 0.00 0.00 4.44; H2 -1.06 0.00 4.70; H3 0.51 -0.76 5.05; H4 0.41 0.99 4.71; C5 0.19 -0.24 2.95; N6 1.36 -0.16 2.38; C7 2.51 0.16 3.26; H8 2.23 -0.08 4.30; C9 3.72 -0.71 2.97; H10 4.47 -0.60 3.77; H11 4.23 -0.41 2.03; H12 3.45 -1.77 2.88; C13 2.85 1.65 3.21; H14 3.65 1.89 3.92; H15 3.20 1.93 2.21; H16 1.97 2.27 3.44; N17 -0.97 -0.41 2.20; C18 -1.99 -1.38 2.74; H19 -2.44 -1.82 1.82; C20 -1.39 -2.58 3.48; H21 -2.14 -3.38 3.52; H22 -1.10 -2.35 4.52; H23 -0.52 -2.97 2.94; C24 -3.18 -0.74 3.46; H25 -3.61 0.08 2.86; H26 -2.94 -0.34 4.45; H27 -3.97 -1.50 3.58; O28 -1.89 1.93 2.10; H29 -1.52 0.76 2.19; O30 -0.52 2.49 2.30; H31 -0.71 3.45 2.24; Cu(s) 1.58 -0.22 0.32; Cu(s) -0.97 -0.30 0.12; Cu(s) -2.30 2.01 0.09"}}, "notes": ["Whatever has over nine atoms other than H is in a wider cell than the rest. Each energy is taken against its own cell's clean slab."], "run_times": ["a search for a fragment's poses with the learned potential PET-MAD (127 atoms): 1,920 s on 16 vCPUs (Intel Xeon).", "a search for a step's saddles with the learned potential PET-MAD (131 atoms): 2,943 s on 16 vCPUs (AMD EPYC).", "rev-vdW-DF2 search for a saddle and its ends in our DFT code, with the learned potential PET-MAD choosing the steps, 2 runs (131 atoms): 1,575 to 2,608 s each on 16 vCPUs (AMD EPYC).", "rev-vdW-DF2 relaxation of a slab in our DFT code (100 atoms): 52 s on 16 vCPUs (AMD EPYC).", "rev-vdW-DF2 single point on a slab in our DFT code, with a search for lower electronic states, 3 runs (100 to 131 atoms): 39 to 1,233 s each on 16 vCPUs (AMD EPYC, Intel Xeon).", "r²SCAN+rVV10 single point on a slab in our DFT code, with a search for lower electronic states, 2 runs (100 to 131 atoms): 264 to 894 s each on 16 vCPUs (AMD EPYC, Intel Xeon).", "optB88-vdW single point on a slab in our DFT code, with a search for lower electronic states, 2 runs (100 to 131 atoms): 124 to 194 s each on 16 vCPUs (AMD EPYC, Intel Xeon).", "RPBE single point on a slab in our DFT code, with a search for lower electronic states, 2 runs (100 to 131 atoms): 118 to 188 s each on 16 vCPUs (Intel Xeon).", "searches for saddles and their ends with a learned potential, and not DFT (131 atoms): 26 s on one shared H100.", "rev-vdW-DF2 force constants of an adsorbate by finite differences in our DFT code, 6 runs (131 atoms): 937 to 2,152 s each on 16 vCPUs (AMD EPYC, Intel Xeon)."]}